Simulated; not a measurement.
{"film": "amorphous In–Zn oxide (In:Zn = 5:1)", "defect": "one added F", "series": "Added F atoms in amorphous In–Zn oxide (In:Zn = 5:1), from site to site", "method": "Plane-wave PAW DFT in our DFT code, at the one k-point (¼, ¼, ¼) and at the film's own fixed lattice. r²SCAN found the structures, with the middle of a smooth cutoff at 330 eV in the searches and then at 540 eV. HSE06, DD-PBE0 and HISS are single points at those structures, at 510 eV. DD-PBE0 has 1/ε∞ = 0.244 of exact exchange, by the film's calculated ε∞, and HISS is a double range-separated hybrid. An even number of electrons was relaxed without spin, and then tested for a lower magnetic state in r²SCAN, but not in the hybrids. \"HSE06, relaxed\" is no single point, but has each structure converged again in HSE06. At each charge DFT relaxed starting structures about the site. Where a first round of those gave a form of the wanted sort, with an even number of electrons, a learned potential proposed more. The lowest form of that sort was taken, which needn't be the lowest in the cell. Where hops were searched, it then settled, step by step, into any lower minimum that it reaches with its charge kept, either over less than 0.2 eV or, if that minimum is no hop away, by a way no higher than its lowest hop. The film wasn't annealed about it. Only the ion F⁻ was searched, between the film's atoms or in the place of an O that it pushes out. The first starts lay within about 3.5 Å of the chosen O, and were followed wherever they relaxed to. A formation energy has the Fermi level at the same method's conduction edge, counts F from ½F₂ at rest, and has Kumagai and Oba's correction for a charge's images. The edges are from a 2×2×2 mesh through Γ. Electrons that spread over more than a quarter of the atoms are the band's, and give no value. Atoms' charges and spins, lengths and harmonic wavenumbers are r²SCAN's, the last with all but the defect's own atoms held. A free energy adds the ideal gases, those atoms' modes and an O₂'s spin states, less the chosen O's three modes for each O of the film that those atoms include or replace, and no other change in the film's vibrations or edges. To see whether the glass itself had relaxed, each of r²SCAN's forms was undone and relaxed, which can miss a gain. A form one hop away wasn't, and may include one. It's the end of a hop that was recorded, and others may end lower. In, Ga and Zn count as bonded to O, F or N within 2.65, 2.35 and 2.5 Å, and to Cl within 0.35 more. Two anions are bonded within 2.1 Å, or 2.3 with Cl. A metal's count of O leaves out an added O₂. Its bond to O is broken or made if it passes that length by 0.15 Å on both sides. Coordinates are in Å from the middle of the defect's anions, or from the O that has most of a lone hole, as are a form's distances to the chosen site and to other forms. The film's change leaves out any atom that is added or taken out, with its bonds.", "film's_making": "The film is modelled by 7 cubic, periodic and stoichiometric cells of 174 atoms, with no surface and no hydrogen of their own. A learned potential cooled each from a melt, at 30 K/ps from 1,900 to 700 K, at no pressure. Most compositions were cooled more slowly, but those like this one then tend to crystallise. 1 more of this film's cells was dropped for beginning to crystallise. r²SCAN relaxed the cells to zero pressure, though a cube keeps a shear stress of about 1 GPa, and aged them: it put a vacancy (neutral, and +2) or a proton at each O, or a hydride beside each metal atom, relaxed, undid that and relaxed again, and kept any form that was over 0.04 eV lower with no O–O or metal–metal bond. A wider search can still find lower ones. A sputtered or ALD film isn't made so, and its structure may differ.", "known_errors": "At 30 sites of ten such defects in three compositions, r²SCAN's search was repeated with up to twice the starts and other random shakes. Of their 55 forms, 51 kept their energy within 0.05 eV. The other four differed by 0.3 to 0.5 eV (20 to 35% of r²SCAN's mean gap), two each way, so a search can miss a lower form. In cells four times as large, relaxed again in r²SCAN at the lower cutoff and with no new search, 55 formation energies moved by 0.13 eV, and 39 levels by 0.12 (root mean squares; both about 9% of that gap). Those of charged added O, of two holes and of two trapped electrons moved by up to 0.5. At the same structures, 16 r²SCAN levels differed in VASP by 0.04 eV, and 47 formation energies by 0.08 (root mean squares; 3 and 6% of that gap).", "lab_check": "No energy or level of this defect in an amorphous film was compared with a measurement, so those and their trends with composition are unchecked. In crystals, the enthalpies of making ZnF₂ and GaF₃ from their metals' oxides and F₂, with O₂ given off, were compared with measured ones, at 298 K and with r²SCAN's harmonic modes. HSE06's were 2.5% off (0.05 eV for each F; a root mean square), within our bar of 0.2 eV, r²SCAN's and DD-PBE0's 3%, and HISS's 6%. HSE06's gap of amorphous InGaZnO₄ is 21% under measured ones, and DD-PBE0's and HISS's are 8 to 9% over.", "cell": {"atoms": "In60 Zn12 O102", "side_Å": 13.31, "film's_density_g/cm³": 6.63}, "site": "cell 2, site 81, an O that was chosen at random, apart from its cell's others", "cell's_gap_eV": {"r²SCAN": 0.89, "HSE06": 1.91, "DD-PBE0": 2.54, "HISS": 2.81, "HSE06, relaxed": 1.98}, "calculated_static_permittivity_in_the_correction": 15.4, "charges": [{"charge": "−1", "starting_structures": "45", "it_is": "a fluoride ion", "its_anions": [{"atom": "F", "its_metals_(and_how_many_O_each_has)": "Zn at 1.94 Å (4 O), In at 2.15 Å (5 O)", "Bader_charge_e": -0.8}], "from_the_chosen_site_Å": 6.21, "film's_change": {"furthest_move": "O by 1.03 Å", "move_over_0.5_Å": "1 O", "bonds_broken": "1 In–O", "bonds_made": "2 In–O"}, "atoms_within_3.5_Å_xyz": "F 0.00 0.00 0.00; Zn -1.09 -1.59 0.22; In 0.36 2.08 -0.39; O -1.69 1.76 -1.01; O -0.31 -1.79 2.15; O 2.19 1.75 0.59; O 2.18 -0.27 -1.87; O 0.21 -2.87 -0.67; O -0.53 2.47 1.59; O -1.93 -1.50 -1.81; In -1.77 0.52 -2.64", "its_own_atoms'_wavenumbers_cm⁻¹": [456, 212, 135], "formation_energy_eV": {"r²SCAN": -2.84, "HSE06": -2.79, "DD-PBE0": -3.08, "HISS": -3.54, "HSE06, relaxed": -2.81}, "of_which_the_images'_correction_in_r²SCAN_eV": 0.09, "to_add_for_a_free_energy_eV": {"against": "1 bar of F₂", "100 °C": 0.31, "250 °C": 0.43}}], "note_on_the_runs": "A run of rough relaxations has up to four, with the time of all and the steps of the longest.", "run_times": ["rough r²SCAN relaxations of a search, in our DFT code, 13 runs (174 to 175 atoms): 108 to 1,577 s each on 4 vCPUs (AMD EPYC, Intel Xeon).", "relaxations with a learned potential, and not DFT (175 atoms): 8 s on one shared H100.", "r²SCAN relaxation and single point, in our DFT code, 3 runs (174 to 175 atoms): 211 to 477 s each on 8 vCPUs (AMD EPYC, AMD EPYC 9755).", "single points in HSE06, DD-PBE0, HISS, with the search for lower states, in our DFT code (175 atoms): 40 s on one H100.", "HSE06 relaxation and single point, in our DFT code (175 atoms): 26 s on one H100.", "r²SCAN force constants by finite differences, in our DFT code, 2 runs (174 to 175 atoms): 245 to 251 s each on 8 vCPUs (AMD EPYC).", "the molecule F₂ in each method, with its modes, in our DFT code (2 atoms): 262 s on 8 vCPUs (AMD EPYC 9755).", "rough r²SCAN relaxations of a search, in our DFT code (174 atoms): 39 s on 8 vCPUs (AMD EPYC).", "single points in HSE06, DD-PBE0, HISS, with the search for lower states, in our DFT code (174 atoms): 1,539 s on 16 vCPUs (Intel Xeon).", "HSE06 relaxation and single point, in our DFT code (174 atoms): 1,966 s on 16 vCPUs (Intel Xeon).", "single points in r²SCAN, HSE06, DD-PBE0, HISS, with the search for lower states, in our DFT code (174 atoms): 3,506 s on 32 vCPUs (AMD EPYC).", "single points in HSE06, with the search for lower states, in our DFT code (174 atoms): 49 s on one H100."]}